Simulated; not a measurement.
{"formula": "SrGaPO", "space_group": "P6_3mc", "property": "Seebeck coefficient against doping and temperature", "of": {"carriers": "holes"}, "method": {"name": "Boltzmann equation at a constant relaxation time, on r²SCAN's bands with spin–orbit coupling", "program": "The DFT code and BoltzTraP2 26.3.1", "known_error": "In our only tests with gaps over 1 eV in r²SCAN, on three oxides and TiCoSb, whose gaps reach 2.2 eV, it fell short of all 14 measured coefficients, typically by a third. Our checks add no k-points between the lines that a note describes, so a value can occasionally be off by several times what they show, above all where many bands cross near an edge, as in a supercell."}, "notes": ["Each mass is that of one parabolic band with as many holes and the same conductivity or Seebeck coefficient.", "The values without an axis are for grains of all orientations side by side.", "While one sign of carrier conducts, the coefficient depends on how the relaxation time changes with energy, and not on its length. The second set of values has scattering in proportion to the density of states, which in doped crystals missed measurements by more, nearly always falling short, and sometimes had the wrong sign.", "Doping only moves the Fermi level in the static crystal's bands, which is crude at 10²¹ per cm³. Phonon drag and polarons are left out, and whether the crystal can be so doped or so heated isn't calculated.", "The remaining notes are on the crystal's structure and ground state.", "The gap in r²SCAN is typically 20 to 30% too narrow, by our tests."], "structure": {"cell": {"a": 3.932, "c": 11.705}, "sites": [["Sr", "2b", "1/3", "2/3", 0], ["Ga", "2a", 0, 0, 0.2289], ["P", "2b", "1/3", "2/3", 0.2979], ["O", "2a", 0, 0, 0.0703]], "relaxed_in": "r²SCAN", "starting_structure": "a guess, made by putting other elements into another crystal's structure, and relaxing or resizing it with learned potentials"}, "values": {"net_doping_per_cm3": [1e+18, 1e+19, 1e+20, 1e+21], "seebeck_coefficient_microvolt_per_K": {"300 K": [493, 305, 153, 41], "600 K": [621, 424, 237, 79], "900 K": [678, 480, 285, 108]}, "seebeck_coefficient_with_scattering_by_density_of_states_microvolt_per_K": {"300 K": [385, 200, 88, 26], "600 K": [528, 334, 168, 54], "900 K": [605, 408, 224, 77]}, "seebeck_coefficient_by_axis_microvolt_per_K": {"a": {"300 K": [493, 305, 155, 42], "600 K": [624, 427, 240, 80], "900 K": [680, 482, 288, 109]}, "c": {"300 K": [491, 298, 126, null], "600 K": [578, 380, 189, null], "900 K": [622, 424, 229, null]}}, "conductivity_over_relaxation_time_1e18_per_ohm_m_s": {"300 K": [0.042, 0.41, 3.9, 39], "600 K": [0.039, 0.39, 3.9, 38], "900 K": [0.038, 0.38, 3.8, 36]}, "conductivity_over_relaxation_time_by_axis_1e18_per_ohm_m_s": {"a": {"300 K": [0.059, 0.57, 5.4, 57], "600 K": [0.055, 0.55, 5.5, 55], "900 K": [0.055, 0.55, 5.5, 53]}, "c": {"300 K": [0.0091, 0.09, 0.82, null], "600 K": [0.007, 0.07, 0.64, null], "900 K": [0.0054, 0.054, 0.5, null]}}, "fermi_level_below_the_valence_band_top_eV": {"300 K": [-0.07, -0.01, 0.07, 0.28], "600 K": [-0.22, -0.1, 0.03, 0.27], "900 K": [-0.39, -0.21, -0.02, 0.25]}, "conductivity_mass_in_electron_masses": {"300 K": [0.67, 0.69, 0.73, 0.72], "600 K": [0.72, 0.72, 0.72, 0.74], "900 K": [0.73, 0.73, 0.74, 0.77]}, "seebeck_mass_in_electron_masses": {"300 K": [1.0, 1.1, 1.4, 1.4], "600 K": [1.3, 1.4, 1.4, 1.4], "900 K": [1.4, 1.4, 1.4, 1.3]}, "highest_power_factor_over_relaxation_time_1e10_W_per_m_K2_s": {"300 K": 10, "600 K": 29, "900 K": 47}, "doping_at_that_power_factor_per_cm3": {"300 K": 3e+20, "600 K": 4e+20, "900 K": 5e+20}, "seebeck_coefficient_at_that_power_factor_microvolt_per_K": {"300 K": 90, "600 K": 135, "900 K": 155}, "with_a_coefficient_of_at_least_100_microvolt_per_K": {"highest_power_factor_over_relaxation_time_1e10_W_per_m_K2_s": {"300 K": 10}, "doping_at_that_power_factor_per_cm3": {"300 K": 3e+20}, "seebeck_coefficient_at_that_power_factor_microvolt_per_K": {"300 K": 101}}, "gap_of_these_bands_eV": 2.35}, "ground_state": {"method": "r²SCAN", "program": "dft", "energy_above_hull_meV_per_atom": 0, "magnetic_order": "none"}, "notes_on_the_results": {"notes": ["The bands have a gap of 2.35 eV, against a gap of 2.38 eV without spin–orbit coupling.", "Within 0.3 eV of their top, the valence bands have maxima at Γ (one valley), at Γ (one valley, 0.05 eV lower), at A (one valley, in one spin–orbit branch, 0.09 eV lower) and at A (one valley, in one spin–orbit branch, 0.14 eV lower). Valleys with a barrier of under 15 meV between them count as one. Where the coupling parts the spins, a valley that is named for a point may lie beside it. Where two bands cross, the interpolation can make the crossing look like a valley.", "The sums count the calculated bands' states within 1.2 eV of the band edges, with BoltzTraP2's limit on the Fermi function's argument (fd._FD_XMAX) set to 60. For the second set, our script finds the mean squared velocity at each energy in bins of 0.005 meV, on up to eight randomly shifted k-meshes.", "BoltzTraP2 interpolated the bands from 252 k-points that symmetry leaves distinct, and misses further points near the edges by about 3 meV. The crystal's lattice planes lie up to 11.7 Å apart, so each k-point near a band edge was put on a line of 16 across the zone, at right angles to those planes. As a check, the sums were repeated with lines of half as many, and with a Fourier series that is smoother from one line to the next, each time with other random shifts. That changes the given tables of Seebeck coefficients and conductivities by 4% or less, with a coefficient's size taken as at least 86 μV/K and at most 500. Any that it changes by over 5%, or doesn't give, is null, as is an axis's coefficient wherever its conductivity is. So is any mass or power factor that rests on one, or itself changes by over 10%, or whose best doping isn't settled.", "The highest power factor is sought among the dopings of 10¹⁷ to 10²¹ per cm³ that give the coefficient the carriers' own sign, and leave the Fermi level within 0.5 eV of the gap. At 300 K its coefficient is under 100 μV/K in size, so the carriers' own conduction of heat would leave a poor thermoelectric."]}, "run_times": {"this_property": ["r²SCAN+SOC single point with band energies, 3 runs (8 atoms, 72 k-points): from 11 s (bands at 42 k-points) to 20 s (bands at 82 k-points) on 16 vCPUs (AMD EPYC), summing to 47 s.", "r²SCAN+SOC single point with band energies (8 atoms, 72 k-points, bands at 84 k-points): 73 s on 4 vCPUs (Intel Xeon).", "BoltzTraP2, band interpolation and Boltzmann transport, 3 runs (8 atoms, 16 bands): from 21 s to 26 s (both of those: 252 irreducible k-points) on 4 vCPUs (AMD EPYC), summing to 71 s.", "BoltzTraP2, band interpolation and search for valleys (8 atoms, 16 bands, 174 irreducible k-points): 6 s on 4 vCPUs (AMD EPYC).", "Together these used 23 vCPU-minutes."]}}